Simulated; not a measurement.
{"formula": "BaRh2P2", "space_group": "C2/c", "property": "relaxed structure and formation energy", "method": {"name": "r²SCAN", "program": "dft", "known_error": "On compounds other than oxides and halides in our tests, it missed measured formation enthalpies by 0.06 eV per atom and volumes by 1.6% on average. Its competing phases and elements may have used any of our builds. Put on one zero, their energies agreed within 0.13 meV per atom in nine of ten, but about one magnetic run in fifty ended in another state."}, "notes": ["A learned potential took the relaxation's first steps, and DFT finished it. No distortion of lower symmetry was looked for, except any that an order of spins or orbitals brings, so the crystal may be unstable against one.", "The hull is built from a list of measured and predicted phases of these elements, in the same method. Most of those were relaxed by a learned potential and then loosely by DFT, which in a few left the potential's cell as it was.", "In our tests the cohesive energies of 22 transition metals missed by 0.4 eV per atom on average, and a compound carries its elements' errors in proportion.", "The states at the Fermi level are averaged over about 0.1 eV.", "The formation energy is relative to bcc Ba, fcc Rh and black P (measured enthalpies usually start from red P or else from white P, which lies higher)."], "values": {"formation_energy_eV_per_atom": -1.088, "energy_above_hull_meV_per_atom": 12, "cohesive_energy_eV_per_atom": 5.03, "band_gap_eV": 0.0, "states_at_fermi_level_per_eV_per_atom": 0.35, "unenhanced_sommerfeld_coefficient_mJ_per_K2_per_mol_of_atoms": 0.83, "density_g_per_cm3": 6.76, "volume_Å3_per_atom": 19.89, "magnetic_order": "none", "dimensions_of_bonding": 3, "is_polar": false, "nearest_neighbours_Å": {"Rh–P": 2.29, "Ba–P": 3.21}, "neighbours": {"Ba": "8 P at 3.21 to 3.72 Å and 8 Rh at 3.41 to 3.71 Å [2 more P at 4.09 Å]", "Rh": "4 P at 2.29 to 2.38 Å and 2 Rh at 2.80 and 2.85 Å [RhP₄, with angles of 75 to 131°]", "P": "4 Rh at 2.29 to 2.38 Å and 4 Ba at 3.21 to 3.72 Å"}, "lowest_mixture_of_other_formulas": [{"formula": "Rh2P", "space_group": "Fm-3m", "share_of_atoms": 0.48, "formation_energy_eV_per_atom": -0.844, "structure_is_from": "the Materials Project"}, {"formula": "Ba3P4", "space_group": "Fdd2", "share_of_atoms": 0.28, "formation_energy_eV_per_atom": -1.173, "structure_is_from": "the Materials Project"}, {"formula": "BaRhP", "space_group": "P2_13", "share_of_atoms": 0.24, "formation_energy_eV_per_atom": -1.132, "structure_is_by_analogy": true}], "energy_above_that_mixture_meV_per_atom": -82}, "measured": ["Measured on BaRh2P2 (I4/mmm): Sommerfeld coefficient 1.84 mJ/(K² mol of atoms) (from 0.5 to 1.0 K, by heat capacity, on single crystals).", "Measured on BaRh2P2 (I4/mmm): band gap 0 eV (a metal, no gap)."], "structure": {"cell": {"a": 10.551, "b": 6.786, "c": 7.5, "beta": 132.21}, "sites": [["Ba", "4e", 0, 0.1098, 0.25], ["Rh", "8f", 0.1169, 0.3948, 0.7146], ["P", "8f", 0.1798, 0.3524, 0.0817]], "relaxed_in": "r²SCAN", "before_relaxation": {"source": "a calculated one from the Open Quantum Materials Database", "space_group": "C2/c", "cell": {"a": 10.605, "b": 6.824, "c": 7.566, "beta": 132.08}, "sites": [["Ba", "4e", 0, 0.1098, 0.25], ["Rh", "8f", 0.1169, 0.395, 0.7148], ["P", "8f", 0.18, 0.3523, 0.0811]]}}, "notes_on_the_results": {"notes": ["Through its 8 P, Ba shares faces with 2 Ba and 4 Rh, edges with 4 Ba and 4 Rh, and corners with 8 Ba and 12 Rh. Through its 4 P, Rh shares faces with 2 Ba, edges with 2 Ba and 3 Rh, and corners with 6 Ba and 6 Rh (Rh–P–Rh 118 to 141°).", "The crystal lies 12 meV per atom above another structure of this formula, one from the Materials Project in space group I4/mmm. That structure has a formation energy of −1.100 eV per atom and 19.8 Å³ per atom, and is listed with 5 atoms in its primitive cell. On its own mesh of k-points, that structure's gap is zero in r²SCAN. The Materials Project or the COD lists a sample in that space group.", "The relaxed crystal is itself among the listed phases, one from OQMD.", "No lower state came from starting with parallel spins."]}, "run_times": {"relaxation_and_ground_state": ["The learned potential PET-MAD, first guess at the structure, which DFT may not use (10 atoms): 14 s on 4 vCPUs (AMD EPYC).", "r²SCAN single point, 2 runs (10 atoms): 11 s (180 k-points, light settings) and 14 s (45 k-points, spin-polarised) on 4 vCPUs (AMD EPYC).", "r²SCAN single point, 3 runs (10 atoms): from 7 s (180 k-points, spin-polarised, light settings) to 13 s (500 k-points) on 16 vCPUs, summing to 28 s.", "r²SCAN relaxation (10 atoms, 192 k-points, 7 steps): 18 s on 16 vCPUs (AMD EPYC).", "r²SCAN single point with band energies (10 atoms, 240 k-points, bands at 326 k-points): 23 s on 16 vCPUs (AMD EPYC).", "Together these used 21 vCPU-minutes."]}}